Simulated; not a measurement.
{"formula": "BaPd5Ge3", "space_group": "Cmcm", "property": "relaxed structure and formation energy", "method": {"name": "r²SCAN", "program": "dft", "known_error": "On alloys and other crystals with few anions or none in our tests, it missed measured formation enthalpies by 0.05 eV per atom and volumes by 1.5% on average. Its competing phases and elements may have used any of our builds. Put on one zero, their energies agreed within 0.13 meV per atom in nine of ten, but about one magnetic run in fifty ended in another state."}, "notes": ["A learned potential took the relaxation's first steps, and DFT finished it. No distortion of lower symmetry was looked for, except any that an order of spins or orbitals brings, so the crystal may be unstable against one.", "The hull is built from a list of measured and predicted phases of these elements, in the same method. Most of those were relaxed by a learned potential and then loosely by DFT, which in a few left the potential's cell as it was.", "In our tests the cohesive energies of 22 transition metals missed by 0.4 eV per atom on average, and a compound carries its elements' errors in proportion.", "The states at the Fermi level are averaged over about 0.1 eV.", "A label such as Pd1 counts that element's sites, in the structure's order.", "The formation energy is relative to bcc Ba, fcc Pd (ferromagnetic in r²SCAN, unlike the real metal; the moments lower that metal by about 10 meV per Pd atom) and diamond Ge.", "Our list of phases has no other structure of this formula, so none was compared."], "values": {"formation_energy_eV_per_atom": -0.649, "energy_above_hull_meV_per_atom": 0, "cohesive_energy_eV_per_atom": 4.45, "band_gap_eV": 0.0, "states_at_fermi_level_per_eV_per_atom": 0.4, "unenhanced_sommerfeld_coefficient_mJ_per_K2_per_mol_of_atoms": 0.94, "density_g_per_cm3": 8.7, "volume_Å3_per_atom": 18.81, "magnetic_order": "none", "dimensions_of_bonding": 3, "is_polar": false, "nearest_neighbours_Å": {"Pd–Ge": 2.42, "Ba–Ge": 3.46}, "neighbours": {"Ba": "7 Ge (4 at 3.46, 1 at 3.54 and 2 at 3.60 Å), 10 Pd (4 at 3.61, 4 at 3.67 and 2 at 3.86 Å) and 2 Ba at 3.98 Å", "Pd1": "4 Ge at 2.57 Å, 6 Pd (2 at 2.75 and 4 at 2.82 Å) and 2 Ba at 3.86 Å [2 more Ge at 3.57 Å]", "Pd2": "4 Ge (1 at 2.42 and 3 at 2.63 Å), 5 Pd (1 at 2.75, 2 at 2.94 and 2 at 2.97 Å) and 2 Ba at 3.61 Å", "Pd3": "4 Ge (1 at 2.50, 2 at 2.54 and 1 at 2.64 Å), 5 Pd (1 at 2.75, 2 at 2.82 and 2 at 2.94 Å) and 2 Ba at 3.67 Å", "Ge1": "6 Pd (4 at 2.54 and 2 at 2.63 Å) and 3 Ba (1 at 3.54 and 2 at 3.60 Å) [2 more Pd at 3.57 Å]", "Ge2": "7 Pd at 2.42 to 2.64 Å, 1 Ge at 3.24 Å and 2 Ba at 3.46 Å"}, "lowest_mixture_of_other_formulas": [{"formula": "Ba2Pd5Ge4", "space_group": "Cmce", "share_of_atoms": 0.489, "formation_energy_eV_per_atom": -0.709, "structure_is_from": "the Materials Project"}, {"formula": "Pd2Ge", "space_group": "P-62m", "share_of_atoms": 0.4, "formation_energy_eV_per_atom": -0.522, "structure_is_from": "the Materials Project"}, {"formula": "BaPd3Ge", "space_group": "I4_1md", "share_of_atoms": 0.111, "formation_energy_eV_per_atom": -0.681, "structure_is_by_analogy": true}], "energy_above_that_mixture_meV_per_atom": -18}, "structure": {"cell": {"a": 3.982, "b": 13.08, "c": 12.999}, "sites": [["Ba", "4c", 0, 0.1586, 0.25], ["Pd", "4a", 0, 0, 0], ["Pd", "8f", 0, 0.1995, 0.568], ["Pd", "8f", 0, 0.4472, 0.1443], ["Ge", "4c", 0, 0.8878, 0.25], ["Ge", "8f", 0, 0.3816, 0.5362]], "relaxed_in": "r²SCAN", "before_relaxation": {"source": "a calculated one from the Alexandria database", "space_group": "Cmcm", "cell": {"a": 4.017, "b": 13.182, "c": 13.117}, "sites": [["Ba", "4c", 0, 0.1581, 0.25], ["Pd", "4a", 0, 0, 0], ["Pd", "8f", 0, 0.1996, 0.5684], ["Pd", "8f", 0, 0.4468, 0.1444], ["Ge", "4c", 0, 0.8878, 0.25], ["Ge", "8f", 0, 0.382, 0.5368]]}}, "notes_on_the_results": {"notes": ["The relaxed crystal is itself among the listed phases, one from Alexandria.", "No lower state came from starting with parallel spins."]}, "run_times": {"relaxation_and_ground_state": ["The learned potential PET-MAD, first guess at the structure, which DFT may not use (18 atoms): 15 s on 4 vCPUs (AMD EPYC).", "r²SCAN single point, 2 runs (18 atoms): 37 s (40 k-points, spin-polarised) and 42 s (96 k-points, light settings) on 4 vCPUs (Intel Xeon).", "r²SCAN single point, 3 runs (18 atoms): from 9 s (96 k-points, spin-polarised, light settings) to 12 s (324 k-points) on 16 vCPUs (AMD EPYC), summing to 30 s.", "r²SCAN relaxation (18 atoms, 108 k-points, 4 steps): 10 s on 16 vCPUs (AMD EPYC).", "r²SCAN single point with band energies (18 atoms, 180 k-points, bands at 124 k-points): 20 s on 16 vCPUs (AMD EPYC).", "Together these used 22 vCPU-minutes."]}}